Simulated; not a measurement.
{"formula": "ZrO2", "space_group": "P2_1/c", "property": "point defect", "of": {"defect": "F on O's site", "site": ["O", "4e", 0.4311, 0.1671, 0.6554]}, "method": {"name": "HSE06 supercell at one k-point, with the atoms held where r²SCAN left them after a search in PBEsol, and corrected for its size", "program": "VASP 6.6.1, with our DFT code for the band gap and the permittivities, and pydefect 0.10.1 for the correction"}, "notes": ["Charges from +1 to −1 were calculated, in a supercell of 72 atoms whose images lie 9.6 Å apart. There, at one mean-value k-point, away from Γ, VASP relaxed eleven defect structures with PBEsol, and then, with r²SCAN, the best at each charge that the defect held. A relaxation stops, often at its first step in the second functional, once it is predicted to gain under 4 meV more in the first or 8 meV in the second, and that gain is counted. One that runs out of steps may have up to 50 meV left. The size correction (after Kumagai and Oba) uses a static permittivity of 17 to 23 by axis. Of two sites it is on the one that is lowest at a charge of +1, by 0.48 eV in PBEsol. Its other charges were started only there, and on another site its levels may differ.", "Only the nearest neighbours are listed, so longer bonds may be left out.", "The remaining notes are on the crystal's structure and ground state.", "The gap in r²SCAN is typically 20 to 30% too narrow, by our tests."], "caution": "Some of these results are doubtful; see the notes after them.", "structure": {"cell": {"a": 5.154, "b": 5.226, "c": 5.331, "beta": 99.41}, "sites": [["Zr", "4e", 0.2239, 0.0421, 0.2903], ["O", "4e", 0.0503, 0.7573, 0.0222], ["O", "4e", 0.4311, 0.1671, 0.6554]], "relaxed_in": "r²SCAN", "starting_structure": "a calculated one from the Open Quantum Materials Database"}, "values": {"host_band_gap_eV": 5.21, "stable_charges": [1, 0], "further_charges_may_be_stable": true, "transition_levels": [{"charges": "+1/0", "above_valence_band_eV": null, "below_conduction_band_eV": null}]}, "ground_state": {"method": "r²SCAN", "program": "our DFT code", "energy_above_hull_meV_per_atom": 0, "magnetic_order": "none"}, "notes_on_the_results": {"notes": ["VASP then ran HSE06 on two of the defect's structures and on the perfect cell, with the atoms held. Those are the states that were stable in r²SCAN or might become so, and the hybrid hasn't tested any other charge. The valence-band top is the perfect cell's highest level, moved by r²SCAN's step from its k-point to the true top, and the gap of 5.2 eV is HSE06's by our DFT code.", "As the Fermi level rises through the gap, the defect's charge goes from +1 to 0. (+1/0) isn't settled: at a charge of 0, the study in r²SCAN, with self-interaction taken out, traps its electron, and the hybrid binds it less than that study does, and by under 0.6 eV if at all, on a structure from that study. It isn't known whether the defect can turn negative.", "Counting from the valence-band top, the study from r²SCAN's energies, in the same gap, has (+1/0) at 4.80 eV. That study's energy at a charge of 0 isn't plain r²SCAN's, whose self-interaction tends to spread a carrier. The trapped electron's energy is taken from its orbital, as calculated in the same structure without that carrier.", "At a charge of +1, it has 3 Zr at 2.17 to 2.30 Å and 2 O at 2.50 to 2.56 Å, where O had 3 Zr at 2.05 to 2.16 Å and 2 O at 2.55 to 2.59 Å.", "With self-interaction taken out, the study in r²SCAN traps an electron 0.40 eV from the conduction-band bottom, at a charge of 0. Methods can differ by half an eV or more on such a carrier, even on one structure.", "At a charge of −1 the extra electrons spread widely from each of the search's usual starting structures that settled in PBEsol, whose conduction band lies too low. So four distorted starting structures were relaxed again at a k-point where that band lies 0.08 eV higher. None gave a settled structure with those electrons localised in the gap. A DX centre isn't ruled out.", "These further numbers aren't settled. A state at a charge of 0 isn't counted, since a carrier is bound less than in r²SCAN with its self-interaction taken out. If it is counted, then by HSE06's own states, at +1 and 0, (+1/0) lies 0.11 eV below the conduction-band bottom.", "No starting structure put a second electron into the first one's distortion, so a state with two may lie lower than any here, which would deepen its level or add one.", "HSE06 often makes so wide a gap too narrow, by a few tenths of an eV or, in the widest, by over 2 eV, so levels may lie further from one edge or both than is given, and one just inside the true gap may be missed.", "The remaining notes are on the crystal's structure and ground state.", "The crystal's relaxation moved far from the starting structure."], "on_the_method": {"known_error": "Twenty donors' levels were 0.13 eV from measured ones on average, but the eight deeper than 0.1 eV were 0.3 off and the worst 1.2."}}, "run_times": {"this_property": ["Our DFT code, r²SCAN single point (12 atoms, 72 k-points): 22 s on 4 vCPUs (Intel Xeon).", "Our DFT code, HSE06 single point with band energies (12 atoms, 40 k-points, bands at 3 k-points): 31 s on 16 vCPUs (AMD EPYC).", "Our DFT code, r²SCAN single point with band energies (12 atoms, 126 k-points, bands at 4 k-points): 12 s on 4 vCPUs (Intel Xeon).", "Our DFT code, r²SCAN DFPT Γ-point phonons, permittivity and Born charges with their ground state (12 atoms, 72 k-points, further k-points of its own for the field's response): 23 s on 16 vCPUs (AMD EPYC).", "pydefect, finite-size charge corrections, 17 runs: 2 to 4 s each on 4 vCPUs, summing to 47 s.", "Its runs, timed or not, include those on the perfect crystal, and the semilocal search for the defect's structures."]}}